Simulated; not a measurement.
{"formula": "Ba2Pd2Cu", "space_group": "Immm", "property": "electric field gradients and quadrupole couplings", "method": {"name": "r²SCAN", "program": "our DFT code", "known_error": "In our tests on 74 crystals, 83 quadrupole couplings of various elements lay typically 10% from the measured ones, and within 25% four times in five, though small ones can be far off."}, "notes": ["The gradients are for atoms at rest. Vzz is the tensor's principal value of largest size. A coupling is the size of eQVzz/h, for the isotope's tabulated quadrupole moment Q (Stone, IAEA, INDC(NDS)-0833, 2021).", "The gradient at Pd is what is left of large parts that cancel. In our repeats of gradients over 0.3 × 10²¹ V/m² that passed our other checks, our DFT code's and VASP's sizes differed by over a quarter at 3 of 36 sites of Pd and 12 of 55 of Pt."], "caution": "Some of these results are doubtful; see the notes after them.", "values": {"sites": {"Ba": {"Vzz_1e21_V_per_m2": 8.22, "asymmetry": 0.65, "isotope": "137Ba", "quadrupole_coupling_size_MHz": 46.9, "highest_NQR_line_MHz": 25.1}, "Pd": {"Vzz_1e21_V_per_m2": 12.8, "asymmetry": 0.68, "isotope": "105Pd", "quadrupole_coupling_size_MHz": 205, "highest_NQR_line_MHz": 57.0}, "Cu": {"Vzz_1e21_V_per_m2": -6.44, "asymmetry": 0.69, "Vzz_axis": "along a", "isotope": "63Cu", "quadrupole_coupling_size_MHz": 34.3, "highest_NQR_line_MHz": 18.4}}}, "structure": {"cell": {"a": 4.622, "b": 5.749, "c": 9.61}, "sites": [["Ba", "4i", 0, 0, 0.3093], ["Pd", "4g", 0, 0.238, 0], ["Cu", "2b", 0, 0.5, 0.5]], "relaxed_in": "r²SCAN", "starting_structure": "a calculated one from the Alexandria database"}, "ground_state": {"method": "r²SCAN", "program": "our DFT code", "energy_above_hull_meV_per_atom": 51, "magnetic_order": "none"}, "notes_on_the_results": {"notes": ["By Löwdin's projections, Cu's d orbitals hold 9.79 electrons, and dxy + dx²−y² − (dxz + dyz)/2 − dz² is +0.01, with z along the axis of Vzz. These counts move charge from anions to cations, so they compare only between sites with like neighbours, and to about 0.03 electron. A positive imbalance makes Vzz more positive, but uneven p orbitals, which aren't counted, often outweigh it.", "At Ba and Pd, a coarser mesh of k-points may change the gradient by up to a quarter, or by 0.04 × 10²¹ V/m² where it is small."]}, "run_times": {"this_property": ["Our DFT code, r²SCAN single point with electric field gradients (5 atoms, 3,456 k-points): 18 s on 16 vCPUs (AMD EPYC).", "Our DFT code, r²SCAN single point with electric field gradients (5 atoms, 1,568 k-points): 28 s on 4 vCPUs (AMD EPYC).", "Our DFT code, r²SCAN single point (5 atoms, 784 k-points): 24 s on 4 vCPUs (AMD EPYC).", "Together these used 8.3 vCPU-minutes."]}}